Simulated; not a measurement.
{"formula": "Am4Se7S", "space_group": "P1", "property": "relaxed structure and formation energy", "method": {"name": "r²SCAN", "program": "dft", "known_error": "On compounds of Pa to Cm in our tests, with or without rVV10, it missed over 50 measured formation enthalpies by 0.07 to 0.08 eV per atom and 147 volumes by 2.2% on average."}, "notes": ["DFT took every step of the relaxation. No distortion of lower symmetry was looked for, except any that an order of spins or orbitals brings, so the crystal may be unstable against one.", "The values with spin–orbit coupling rest on a further run, with no atom moved and the spins started along c. All the others leave it out. With Pa to Cm we haven't tested the coupling's effect on the formation energy against measurement, and it can differ much between functionals and between programs.", "The hull is built from a list of measured and predicted phases of these elements, in the same method. Most of those were relaxed by a learned potential and then loosely by DFT, which in a few left the potential's cell as it was.", "In our tests the cohesive energies of Th to Cm missed by up to 1 eV per atom.", "The density takes Am's mass number as 243.", "The states at the Fermi level are averaged over about 0.1 eV.", "A label such as Am1 counts that element's sites, in the structure's order.", "Nearly all the compounds of Am from which the hull is built are copies of like elements' compounds, so a missing competing phase is likelier than usual.", "A partly filled 5f shell has several states in r²SCAN, and a calculation can end in one that is up to 0.1 eV per atom above the lowest, with another gap and another ranking of the magnetic orders. In our tests against measurement, r²SCAN bound trivalent americium too weakly, by about 0.8 eV for each Am atom, and tetravalent by 0.4. So it can make americium divalent where it really isn't.", "The moments on americium are the spins alone, without the orbital moment. In trivalent americium, the usual kind, the orbital moment cancels the spin, so americium may really have no moment.", "Americium has no stable isotope, so this crystal is radioactive.", "r²SCAN puts the filled 5f levels of americium too high and the empty ones too low, which can close a gap, and then makes its magnetic order unreliable.", "r²SCAN can give a metal moments that are too large, or that the real one lacks, and can choose the wrong order."], "caution": "Some of these results are doubtful; see the notes after them.", "structure": {"cell": {"a": 4.117, "b": 8.191, "c": 8.51, "alpha": 90.15, "beta": 90.03, "gamma": 90.04}, "sites": [["Am", "1a", 0, 0, 0], ["Am", "1a", 0.0205, 0.4998, 0.0119], ["Am", "1a", 0.4928, 0.7647, 0.5812], ["Am", "1a", 0.5237, 0.2501, 0.5812], ["Se", "1a", 0.0155, 0.5049, 0.6584], ["Se", "1a", 0.0617, 0.2458, 0.2961], ["Se", "1a", 0.452, 0.0089, 0.2908], ["Se", "1a", 0.5039, 0.7512, 0.9298], ["Se", "1a", 0.5147, 0.2521, 0.9305], ["Se", "1a", 0.5619, 0.5101, 0.2951], ["Se", "1a", 0.9527, 0.7486, 0.2956], ["S", "1a", 0.0013, 0.0045, 0.6575]], "relaxed_in": "r²SCAN", "before_relaxation": {"source": "a guess, made by putting other elements into another crystal's structure, with its cell estimated from like compounds, by learned potentials and a fit to DFT's volumes", "space_group": "P1", "cell": {"a": 4.133, "b": 8.272, "c": 8.407, "alpha": 90.12, "beta": 90.03, "gamma": 90}, "sites": [["Am", "1a", 0, 0, 0], ["Am", "1a", 0.0293, 0.4997, 0.009], ["Am", "1a", 0.4851, 0.7578, 0.5595], ["Am", "1a", 0.5413, 0.2448, 0.5591], ["Se", "1a", 0.0171, 0.5002, 0.651], ["Se", "1a", 0.0759, 0.2456, 0.2836], ["Se", "1a", 0.4699, 0.0033, 0.2788], ["Se", "1a", 0.5092, 0.751, 0.9125], ["Se", "1a", 0.5188, 0.2506, 0.9126], ["Se", "1a", 0.5549, 0.5049, 0.2826], ["Se", "1a", 0.9488, 0.7483, 0.2833], ["S", "1a", 0.0098, 0.0003, 0.6496]]}}, "values": {"formation_energy_eV_per_atom": -1.575, "energy_above_hull_meV_per_atom": 4, "cohesive_energy_eV_per_atom": 4.06, "band_gap_eV": 0.0, "states_at_fermi_level_per_eV_per_atom": 0.98, "unenhanced_sommerfeld_coefficient_mJ_per_K2_per_mol_of_atoms": 2.3, "density_g_per_cm3": 9.01, "volume_Å3_per_atom": 23.91, "magnetic_order": "ferromagnetic", "kind_of_order_is_decided_in_this_method": true, "net_moment_μB_per_formula_unit": 24.64, "formation_energy_with_spin_orbit_eV_per_atom": -1.601, "band_gap_with_spin_orbit_eV": 0.0, "states_at_fermi_level_with_spin_orbit_per_eV_per_atom": 1.13, "dimensions_of_bonding": 3, "is_polar": true, "nearest_neighbours_Å": {"Se–Se": 2.52, "Am–S": 2.89, "Am–Se": 2.94}, "neighbours": {"Am1": "1 S at 2.91 Å and 8 Se at 2.94 to 3.35 Å", "Am2": "9 Se at 2.95 to 3.28 Å", "Am3 and Am4": "2 S at 2.89 to 3.02 Å and 7 Se at 2.97 to 3.30 Å", "Se1": "5 Am at 2.97 to 3.10 Å", "Se2, Se3, Se6 and Se7": "3 Se (1 at 2.52 to 2.53 and 2 at 2.96 to 2.99 Å) and 4 Am at 3.06 to 3.35 Å", "Se4 and Se5": "5 Am at 2.94 to 3.04 Å", "S": "5 Am at 2.89 to 3.02 Å"}, "shortest_distances_of_other_pairs_Å": {"Am–Am": 3.98}, "lowest_mixture_of_other_formulas": [{"formula": "AmSe2", "space_group": "P2_1/c", "share_of_atoms": 0.75, "formation_energy_eV_per_atom": -1.554, "structure_is_by_analogy": true}, {"formula": "AmSeS", "space_group": "P4/nmm", "share_of_atoms": 0.25, "formation_energy_eV_per_atom": -1.655, "structure_is_by_analogy": true}], "energy_above_that_mixture_meV_per_atom": 4}, "notes_on_the_results": {"notes": ["Through its 8 Se and 1 S, Am1 shares faces with 4 Am, edges with 8 Am, and corners with 4 Am. Through its 9 Se, Am2 shares faces with 4 Am, edges with 8 Am, and corners with 4 Am. Through their 7 Se and 2 S, Am3 and Am4 each share faces with 4 Am, edges with 8 Am, and corners with 4 Am.", "The formation energy is relative to distorted double hcp Am (antiferromagnetic in r²SCAN, unlike the real metal), trigonal Se and orthorhombic S₈.", "Another structure of this formula, one built by analogy with a form of La₄Se₇S, in space group Pmm2, lies 8 meV per atom above the crystal.", "The relaxed crystal is itself among the listed phases, one built by analogy with a form of La₄Se₇S.", "Spin–orbit coupling's change in the states at the Fermi level is so large that it may come from a sharp peak in the density of states, and is then unreliable."]}, "run_times": {"relaxation_and_ground_state": ["r²SCAN single point (12 atoms, 32 k-points, spin-polarised): 2.9 min on 4 vCPUs (Intel Xeon).", "r²SCAN single point, 37 runs (spin-polarised): from 82 s (12 atoms, 108 k-points, light settings) to 34 min (24 atoms, 144 k-points) on 16 vCPUs (Intel Xeon), summing to 3.4 h.", "r²SCAN single point, 2 runs (24 atoms, spin-polarised, light settings): 17 min (60 k-points) and 18 min (64 k-points) on 32 vCPUs (Intel Xeon).", "r²SCAN relaxation, 3 runs (spin-polarised): from 22 min (12 atoms, 288 k-points, 5 steps) to 2.5 h (24 atoms, 144 k-points, 6 steps) on 16 vCPUs (Intel Xeon), summing to 3.2 h.", "r²SCAN single point, with its SCF unconverged (24 atoms, 64 k-points, spin-polarised, light settings): 11 min on 16 vCPUs (Intel Xeon).", "r²SCAN single point with band energies (12 atoms, 288 k-points, bands at 386 k-points, spin-polarised): 15 min on 16 vCPUs (Intel Xeon).", "r²SCAN single point with density of states (12 atoms, 64 k-points, 512-point k-mesh for the density of states, spin-polarised): 4.2 min on 16 vCPUs (Intel Xeon).", "r²SCAN+SOC single point with density of states (12 atoms, 64 k-points, 512-point k-mesh for the density of states): 59 min on 16 vCPUs (Intel Xeon).", "Together these used 149 vCPU-hours."]}}